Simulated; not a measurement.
{"formula": "Ag2SnTe3", "space_group": "Cmc2_1", "property": "surface energy and band edges", "of": {"face": "(1 1 0)", "termination": "AgSnTe2, with Ag2Te2 at 2.24 Å beneath it as cut"}, "method": {"name": "r²SCAN+rVV10 on a slab, with HSE06 for the band edges that are marked so", "program": "dft", "known_error": "In our tests on ten faces, ionisation energies were on average 0.4 eV off in HSE06 and 0.8 in r²SCAN, and up to 1.1 and 1.7 too low (MgO), and seven faces' affinities 0.3 and 0.4 eV off on average, and up to 0.9 and 1.2; the surface energy is untested."}, "notes": ["The cut breaks 3.4 Ag–Te (2.78 Å) and 3.4 Sn–Te (2.82 Å) bonds per nm², for the two new faces together.", "The slab is bare and stoichiometric. A learned potential (PET-OMat) chose its cut and starting positions, from which r²SCAN+rVV10 relaxed it, with its middle held. A reconstruction may have been missed.", "The remaining notes are on the crystal's structure and ground state.", "The ground state's two gaps alone don't show whether spin–orbit coupling has inverted the bands.", "r²SCAN+rVV10 puts Cu's and Ag's filled d levels too high, so such a compound's gap is typically 0.6 to 1.1 eV too narrow, and can close.", "With spin–orbit coupling a gap in r²SCAN+rVV10 is usually too narrow, unless the bands are inverted, so it needn't be nearer the real one than the gap without."], "caution": "Some of these results are doubtful; see the notes after them.", "structure": {"cell": {"a": 13.549, "b": 7.816, "c": 7.472}, "sites": [["Ag", "8b", 0.1654, 0.1611, 0], ["Sn", "4a", 0, 0.3297, 0.4764], ["Te", "4a", 0, 0.3265, 0.8597], ["Te", "8b", 0.1693, 0.17, 0.369]], "relaxed_in": "r²SCAN+rVV10", "starting_structure": "a calculated one from the Open Quantum Materials Database", "slab": {"atoms": 36, "thickness_A": 20.3, "surface_cell": {"a": 7.47, "b": 7.82, "gamma": 90.0}}}, "values": {"surface_energy_J_per_m2": 0.35, "ionisation_energy_eV": 5.02, "electron_affinity_eV": 4.78, "ionisation_energy_hse06_eV": 5.25, "electron_affinity_hse06_eV": 4.63, "gap_at_face_eV": 0.24, "tensile_surface_stress_averaged_over_directions_N_per_m": 0.4, "outer_atoms_move_out_from_slab_middle_A": {"Te": {"least": 0.01, "greatest": 0.35}, "Ag": -0.81, "Sn": -0.71}}, "ground_state": {"method": "r²SCAN+rVV10", "program": "dft", "energy_above_hull_meV_per_atom": 48, "magnetic_order": "none"}, "notes_on_the_results": {"notes": ["Relaxing moves Ag atoms by up to 1.1 Å, so the values are of a face that has rearranged, and may no longer end as it was cut.", "The values leave out spin–orbit coupling, which takes the crystal's gap from 0.24 to 0.07 eV, and can move both band edges. If it inverts the bands, the real face may have states that cross the gap.", "Another cut of this face, which the learned potential puts about as low or lower, wasn't calculated to the end or failed a check.", "The remaining notes are on the crystal's structure and ground state.", "Another structure of this formula, one built by analogy in space group Cc, lies 9 meV per atom below the crystal."]}, "run_times": {"this_property": ["The learned potential PET-OMat, first guess at the structure, which DFT may not use (12 atoms): 13 s on 4 vCPUs (AMD EPYC).", "The learned potential PET-OMat, screening and relaxations of candidate slabs, 4 runs (at most 128 atoms): from 49 s (1 face) to 7.2 min (12 faces) on 16 vCPUs (AMD EPYC), summing to 11 min.", "r²SCAN+rVV10 relaxation in a fixed cell, 8 runs (cell with vacuum): from 31 s (24 atoms, 9 k-points, 9 steps) to 2.1 min (36 atoms, 20 k-points, 5 steps) on 16 vCPUs (AMD EPYC), summing to 8.1 min.", "r²SCAN+rVV10 single point, 16 runs: from 15 s (24 atoms, 9 k-points, cell with vacuum) to 2.9 min (48 atoms, 35 k-points, cell with vacuum) on 16 vCPUs, summing to 17 min.", "r²SCAN+rVV10 single point, 5 runs: from 22 s (12 atoms, 80 k-points) to 41 s (12 atoms, 84 k-points) on 4 vCPUs (AMD EPYC), summing to 2.4 min.", "r²SCAN+rVV10 single point with band energies, 3 runs (36 atoms, 16 k-points, bands at 16 k-points, cell with vacuum): 52 to 96 s each on 16 vCPUs (AMD EPYC), summing to 3.5 min.", "r²SCAN+rVV10 single point with band energies, 2 runs (12 atoms, bands at 1 k-point): 15 s (36 k-points) and 19 s (60 k-points) on 4 vCPUs (AMD EPYC).", "HSE06 single point with band energies (12 atoms, 36 k-points, bands at 3 k-points): 47 s on 16 vCPUs (AMD EPYC).", "HSE06 single point (12 atoms, 36 k-points): 2.4 min on 16 vCPUs (AMD EPYC).", "HSE06 single point with band energies (12 atoms, 36 k-points, bands at 4 k-points): 74 s on 16 vCPUs (AMD EPYC).", "HSE06 single point, 2 runs (24 atoms, 9 k-points, cell with vacuum): 84 to 98 s each on 16 vCPUs (AMD EPYC).", "Together these used 13 vCPU-hours.", "These runs were for 6 cuts of its faces together."]}}